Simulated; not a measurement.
{"material": "amorphous Zr₆₃B₂₂Au₁₅", "family": "amorphous metals", "design": {"base": "Zr", "second": "Au", "second_percent": 15, "third": "B", "third_percent": 22, "fourth": null, "fourth_percent": 0}, "nominal_atomic_percent": {"Au": 15.0, "B": 22.0, "Zr": 63.0}, "method": "One cell of this glass, which learned potentials quenched from the melt and DFT then relaxed. One cell's values scatter about the glass's. So fast a quench leaves more disorder than a real glass has, and the composition may really crystallise or unmix. VASP then calculated the cells in r²SCAN at one k-point, without spin. A cell counts as relaxed if no force is over 0.15 eV/Å. For the moduli, our DFT code relaxed the atoms of this cell further, to a tolerance of 0.01 eV/Å, in r²SCAN at one k-point, at VASP's volume and with spin treated as in VASP. Atoms moved by up to 0.20 Å, so the moduli are of a slightly different structure from the other values'. Our DFT code then relaxed the atoms again under each of six strains, at ±1%. A cell gives no moduli if an atom then moves by over 0.15 Å. One k-point is coarse for a metal, so a finer mesh could move the moduli either way. The moduli are Voigt's averages, an upper bound. Neighbours are counted within the mean of their solid-angle shells (but within 0.4 Å of the sum of their covalent radii for a pair of B or P with B, Si, P or Ge), and their means are over the atoms. The mean bond length averages each kind of bond's median. The formation energy is from the elements' crystals and molecules, whose runs had their own cutoff and k-meshes, with no correction.", "check_against_measurements": {"summary": "Against measurements on amorphous metals, this method's mean error, and its root-mean-square error in a change, were: density 3% high and 9% (31 cases); Young's modulus 9% low and 17% (58 cases, and 2 with no value). Over amorphous materials of all sorts, they were 1% high and 2% for 50 bond lengths, and 1% high and 13% for 53 coordination numbers. No formation energy or thermal conductivity was compared. Magnetisations were compared almost only for alloys rich in Fe, Co and Ni. The spins start parallel, so a dilute alloy can keep a moment here and really be no ferromagnet, as Co₄₅Y₅₅ did, with 0.12 T. Moduli for which DFT relaxed the atoms under strain, as here, weren't compared with measurements. In those that were, a learned potential proposed how the atoms shift, which relaxes them less fully, and so gives stiffer values. So this record's method is probably further below measured moduli, on average, than that comparison shows.", "properties": {"density": {"bar": "missed, with an error in a change of 9%, against a bar of 5.5% and 80% for predicting no change", "least_change_taken_as_resolved": "10%"}, "Young's modulus": {"bar": "unchecked", "least_change_taken_as_resolved": "22%"}}}, "atoms_in_the_cell": {"Au": 15, "B": 23, "Zr": 64}, "density_g_per_cm3": 7.869, "youngs_modulus_gpa": 82.273, "mean_coordination": 11.451, "mean_bond_length_angstrom": 2.97, "formation_energy_ev_per_atom": -0.31, "bulk_modulus_gpa": 114.927, "shear_modulus_gpa": 29.794, "failures": [], "structure_from_the_learned_potential": {"cubic_cell_side_angstrom": 12.409, "positions_angstrom": {"Au": [[2.368, 6.986, 2.963], [1.739, 5.43, 8.297], [11.312, 3.224, 10.861], [0.767, 4.295, 5.779], [9.24, 3.951, 2.567], [4.59, 8.541, 11.21], [4.293, 4.161, 11.564], [6.836, 12.219, 6.084], [0.794, 10.885, 11.658], [6.38, 9.831, 9.562], [7.997, 5.687, 0.791], [10.428, 8.481, 11.265], [1.127, 9.452, 6.077], [0.703, 2.205, 0.543], [1.794, 8.772, 10.261]], "B": [[10.443, 6.363, 8.421], [6.991, 8.067, 4.906], [7.711, 7.455, 6.373], [5.611, 2.889, 4.056], [9.141, 0.091, 10.709], [3.323, 3.059, 2.304], [0.37, 6.531, 1.42], [5.968, 2.273, 11.888], [8.834, 0.611, 1.417], [3.889, 11.859, 1.411], [1.845, 0.278, 4.134], [10.088, 7.605, 3.779], [5.734, 5.761, 3.086], [8.135, 1.186, 10.025], [6.785, 2.255, 10.416], [12.057, 12.39, 8.349], [10.143, 9.125, 3.03], [3.803, 6.339, 7.638], [6.198, 4.483, 3.984], [7.986, 6.48, 9.684], [2.598, 1.353, 5.224], [3.348, 5.004, 6.611], [9.412, 2.896, 7.22]], "Zr": [[12.348, 7.839, 8.509], [6.829, 4.685, 10.778], [6.374, 12.352, 10.898], [8.335, 11.508, 8.545], [4.696, 11.803, 8.29], [2.863, 10.256, 3.206], [9.036, 11.374, 3.058], [9.027, 9.303, 5.275], [5.75, 3.645, 1.688], [0.284, 1.032, 6.182], [12.397, 8.432, 3.544], [11.579, 4.377, 8.19], [5.439, 9.846, 1.105], [2.029, 8.397, 0.645], [1.577, 11.094, 8.492], [10.976, 10.909, 10.056], [10.446, 7.179, 1.378], [1.068, 0.961, 10.098], [3.201, 11.425, 5.817], [6.2, 9.436, 6.686], [7.597, 7.955, 11.463], [5.116, 6.668, 0.919], [2.319, 2.527, 7.441], [1.622, 3.647, 10.567], [7.802, 8.407, 2.429], [8.465, 2.317, 12.243], [6.096, 10.77, 3.838], [3.27, 6.329, 10.395], [6.303, 0.405, 1.259], [8.239, 6.055, 4.202], [3.509, 8.757, 8.006], [10.297, 1.47, 9.004], [1.475, 12.153, 1.631], [2.07, 6.892, 5.74], [1.238, 2.535, 3.38], [7.653, 1.744, 3.422], [4.822, 7.946, 3.693], [7.287, 2.03, 8.153], [3.537, 11.211, 11.359], [9.528, 0.679, 5.862], [11.443, 4.334, 0.999], [3.522, 1.668, 0.336], [4.117, 1.016, 3.315], [9.035, 8.348, 8.462], [10.804, 6.839, 6.113], [12.032, 5.585, 3.55], [10.735, 1.465, 2.876], [4.895, 1.792, 6.155], [10.954, 0.523, 12.408], [7.287, 3.48, 5.764], [0.257, 6.391, 11.401], [8.471, 5.22, 7.667], [4.907, 4.249, 8.267], [11.113, 10.584, 7.092], [8.551, 10.891, 12.407], [9.858, 5.631, 10.707], [2.263, 4.928, 1.112], [10.46, 3.592, 5.254], [5.956, 7.082, 8.787], [3.691, 4.313, 4.266], [5.532, 6.205, 5.886], [12.093, 11.372, 4.136], [4.295, 1.796, 9.841], [11.342, 10.118, 1.208]]}}, "structure_relaxed_by_dft": {"cubic_cell_side_angstrom": 12.403, "positions_angstrom": {"Au": [[2.401, 6.974, 2.982], [1.7, 5.551, 8.333], [11.311, 3.214, 10.88], [0.757, 4.315, 5.82], [9.217, 3.942, 2.6], [4.578, 8.546, 11.143], [4.301, 4.119, 11.599], [7.162, 12.131, 6.002], [0.799, 10.927, 11.658], [6.33, 9.849, 9.506], [8.011, 5.618, 0.717], [10.348, 8.455, 11.253], [0.993, 9.436, 6.062], [0.704, 2.23, 0.528], [1.745, 8.744, 10.251]], "B": [[10.51, 6.328, 8.407], [6.987, 8.128, 4.907], [7.636, 7.47, 6.425], [5.638, 2.852, 4.087], [9.147, 0.104, 10.738], [3.282, 3.06, 2.288], [0.302, 6.527, 1.386], [5.932, 2.255, 11.915], [8.842, 0.638, 1.473], [3.881, 11.873, 1.35], [1.858, 0.314, 4.139], [10.134, 7.574, 3.801], [5.606, 5.753, 3.049], [8.099, 1.185, 10.081], [6.751, 2.214, 10.423], [12.08, 0.032, 8.365], [10.168, 9.124, 3.042], [3.802, 6.337, 7.699], [6.082, 4.517, 4.024], [7.915, 6.474, 9.7], [2.671, 1.37, 5.232], [3.317, 5.009, 6.656], [9.402, 2.955, 7.251]], "Zr": [[12.303, 7.932, 8.427], [6.788, 4.667, 10.729], [6.348, 12.289, 10.895], [8.333, 11.492, 8.573], [4.476, 11.781, 8.272], [2.954, 10.22, 3.0], [9.093, 11.374, 3.107], [9.093, 9.219, 5.288], [5.748, 3.652, 1.719], [0.376, 1.057, 6.258], [0.011, 8.383, 3.498], [11.579, 4.311, 8.208], [5.515, 9.822, 1.1], [2.028, 8.325, 0.587], [1.491, 11.004, 8.456], [10.943, 10.918, 10.124], [10.363, 7.152, 1.389], [1.072, 1.0, 10.091], [3.163, 11.249, 5.692], [6.221, 9.527, 6.672], [7.501, 7.963, 11.444], [5.074, 6.678, 0.902], [2.43, 2.649, 7.371], [1.635, 3.703, 10.565], [7.802, 8.366, 2.414], [8.444, 2.324, 12.241], [6.127, 10.737, 3.811], [3.298, 6.311, 10.423], [6.284, 0.407, 1.296], [8.239, 6.046, 4.23], [3.448, 8.719, 7.974], [10.299, 1.464, 9.015], [1.471, 12.209, 1.655], [2.025, 6.858, 5.717], [1.234, 2.535, 3.407], [7.708, 1.732, 3.485], [4.849, 7.979, 3.737], [7.325, 1.99, 8.125], [3.517, 11.174, 11.388], [9.699, 0.741, 5.85], [11.416, 4.359, 0.985], [3.487, 1.67, 0.329], [4.108, 1.031, 3.288], [9.034, 8.32, 8.48], [10.89, 6.78, 6.06], [12.061, 5.545, 3.531], [10.772, 1.495, 2.911], [5.039, 1.493, 6.076], [10.946, 0.56, 0.022], [7.256, 3.532, 5.776], [0.197, 6.44, 11.351], [8.453, 5.263, 7.674], [5.023, 4.24, 8.149], [11.012, 10.72, 7.162], [8.513, 10.918, 0.079], [9.834, 5.642, 10.647], [2.269, 4.943, 1.109], [10.455, 3.605, 5.257], [5.945, 7.117, 8.729], [3.662, 4.189, 4.368], [5.465, 6.296, 5.843], [12.153, 11.385, 4.165], [4.283, 1.829, 9.828], [11.391, 10.071, 1.173]]}}, "run_times": ["tight r²SCAN relaxation in our DFT code, 6 runs (98 to 102 atoms): 46 to 158 s each on 16 vCPUs (AMD EPYC, Intel Xeon).", "r²SCAN relaxations in our DFT code at a strain of each sign, 23 runs (98 to 102 atoms): 66 to 230 s each on 16 vCPUs (AMD EPYC, Intel Xeon)."]}